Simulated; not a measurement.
{"material": "amorphous Ge₁₉Sb₁₈Te₅₁Se₁₂", "family": "selector and phase-change alloys", "design": {"base": "Te", "second": "Sb", "second_percent": 18, "third": "Se", "third_percent": 12, "fourth": "Ge", "fourth_percent": 19}, "nominal_atomic_percent": {"Ge": 19.0, "Sb": 18.0, "Se": 12.0, "Te": 51.0}, "method": "A learned potential (a NEP) cooled 6 melts of about 100 atoms (starting temperature 1200 K) at 0.7 to 2.1 K/ps, under 0.3 GPa, and another, PET-MAD, annealed them. r²SCAN+rVV10 then relaxed each glass's atoms and volume at 0 K. The melts were cooled under a load, which was chosen to bring six trial glasses near their measured densities. So fast a quench leaves more disorder than a real glass has, and the composition may really crystallise or unmix. VASP then calculated the cells in r²SCAN+rVV10 at one k-point, without spin. A cell counts as relaxed if no force is over 0.15 eV/Å. A learned potential proposes how the ions follow a strain or a field, and directions in which it slides are pinned. That can leave one cell's modulus a fifth too high. The moduli are Voigt's averages, an upper bound. Neighbours are counted within 0.4 Å of the sum of their covalent radii but not across four-membered rings, and their means are over the atoms. The mean bond length averages each kind of bond's median. The formation energy is from the elements' crystals and molecules, whose runs had their own cutoff and k-meshes, with no correction. The electrons' responses are plain r²SCAN's. The spectrum is of independent electrons on a finer mesh, with the empty bands raised by HSE06's shift. Tauc's line is fitted where α is 100,000 to 400,000 per cm. The index is at 1550 nm, from that spectrum alone. The index leaves out the defects' absorption, below the Tauc gap or under 0.25 eV in r²SCAN. A nearly gapless cell's index can be a fifth from the others'.", "check_against_measurements": {"summary": "Against measurements on chalcogenide films and glasses, this method's mean error, and its root-mean-square error in a change, were: density 3% low and 4% (32 cases, and 1 with no value); Young's modulus 14% low and 20% (32 cases); index 7% high and 11% (18 cases); dielectric constant κ 4% high and 24% (8 cases, and 2 with no value); Tauc gap 22% low and 29% (27 cases). Over amorphous materials of all sorts, they were 1% high and 2% for 50 bond lengths, and 1% high and 13% for 53 coordination numbers. Between like materials the Tauc gap did no better than predicting no change. There were too few cases to judge dielectric constant κ. No formation energy or thermal conductivity was compared.", "properties": {"density": {"bar": "met", "least_change_taken_as_resolved": "10%"}, "Young's modulus": {"bar": "missed, with an error in a change of 20%, against a bar of 13% and 44% for predicting no change", "least_change_taken_as_resolved": "22%"}, "refractive index": {"bar": "missed, with an error in a change of 11%, against a bar of 3.5% and 22% for predicting no change", "least_change_taken_as_resolved": "13%"}, "mean bond length": {"bar": "missed, with an error in a change of 2.7% among films, against a bar of 2% and 22% for predicting no change", "least_change_taken_as_resolved": "4%"}, "mean coordination number": {"bar": "missed, with an error in a change of 13% (15% among films), against a bar of 10% and 69% for predicting no change", "least_change_taken_as_resolved": "17%"}}, "failed": {"Tauc gap, between like materials": "an error in a change of 29%, against a bar of 9% and 24% for predicting no change"}}, "remarks": ["Tauc's line is fitted to the cells' mean r²SCAN spectrum of independent electrons, raised by that much, where α is 100,000 to 400,000 cm⁻¹."], "density_g_per_cm3": {"mean": 5.5, "standard_error": 0.016, "cells": 6}, "youngs_modulus_gpa": {"mean": 20.448, "standard_error": 0.592, "cells": 6}, "refractive_index": {"mean": 4.409, "standard_error": 0.111, "cells": 4}, "static_dielectric_constant": {"mean": 30.141, "standard_error": 1.082, "cells": 3}, "tauc_gap_ev": {"mean": 0.693, "standard_error": 0.047, "cells": 4}, "mean_coordination": {"mean": 2.68, "standard_error": 0.027, "cells": 6}, "mean_bond_length_angstrom": {"mean": 2.727, "standard_error": 0.007, "cells": 6}, "formation_energy_ev_per_atom": {"mean": -0.011, "standard_error": 0.003, "cells": 6}, "reuss_lower_bound_on_youngs_modulus_gpa": 17.614, "neighbours": {"Ge": {"Ge": {"number": 0.14, "median_distance_angstrom": 2.558}, "Sb": {"number": 0.044, "median_distance_angstrom": 2.731}, "Se": {"number": 0.833, "median_distance_angstrom": 2.404}, "Te": {"number": 2.588, "median_distance_angstrom": 2.664}}, "Sb": {"Ge": {"number": 0.046, "median_distance_angstrom": 2.731}, "Sb": {"number": 0.056, "median_distance_angstrom": 2.977}, "Se": {"number": 0.491, "median_distance_angstrom": 2.661}, "Te": {"number": 2.639, "median_distance_angstrom": 2.89}}, "Se": {"Ge": {"number": 1.319, "median_distance_angstrom": 2.404}, "Sb": {"number": 0.736, "median_distance_angstrom": 2.661}, "Te": {"number": 0.042, "median_distance_angstrom": 2.575}}, "Te": {"Ge": {"number": 0.964, "median_distance_angstrom": 2.664}, "Sb": {"number": 0.931, "median_distance_angstrom": 2.89}, "Te": {"number": 0.373, "median_distance_angstrom": 2.857}}}, "spectrum": {"note": "Near and below the gap it includes the defect states that so fast a quench leaves.", "photon_energy_ev": [0.2, 0.7, 1.2, 1.7, 2.2, 2.7, 3.2, 3.7], "epsilon_2": [0.0, 1.257, 6.999, 12.801, 15.959, 17.107, 16.19, 14.106]}, "notes_on_the_results": {"remarks": ["2 of the 6 melts showed Bragg peaks at first, and ended amorphous only when cooled again, faster.", "Cell 4 gave no response to a field. Its Born charges missed their sum rule by over 0.1 e an atom, as a stalled run's can, and it is left out.", "HSE06's highest filled and lowest empty levels at Γ, which may be a defect's, lie 0.76, 0.84, 0.64, 0.60 eV apart in the cells. It puts the six levels on each side of the gap 0.31 eV further apart, on average, than r²SCAN does.", "The cells' own indices are 4.385, 4.149, 4.408, 4.686, and those cells' mean density is 5.485 g/cm³.", "These cells' mean spectrum absorbs at the index's wavelength (α is about 20,000 cm⁻¹), so that figure is the real part."]}, "run_times": ["melt and quench on a learned NEP in LAMMPS, and an anneal on PET-MAD-S 1.6, 6 runs (100 atoms): 1,103 to 1,440 s each on 4 vCPUs (AMD EPYC).", "r²SCAN+rVV10 relaxation in VASP, 6 runs (100 atoms): 530 to 1,922 s each on 16 vCPUs (AMD EPYC, Intel Xeon).", "r²SCAN response to a field in VASP, 4 runs (100 atoms): 2,557 to 9,068 s each on 16 vCPUs (AMD EPYC, Intel Xeon).", "r²SCAN+rVV10 force constants in VASP, 3 runs (100 atoms): 520 to 879 s each on 16 vCPUs (AMD EPYC, Intel Xeon).", "r²SCAN+rVV10 elastic constants in VASP, 6 runs (100 atoms): 870 to 1,711 s each on 16 vCPUs (AMD EPYC, Intel Xeon).", "HSE06 levels in VASP, 4 runs (100 atoms): 185 to 450 s each on 16 vCPUs (AMD EPYC, Intel Xeon).", "r²SCAN optical spectrum in VASP, 4 runs (100 atoms): 721 to 1,063 s each on 16 vCPUs (AMD EPYC)."]}